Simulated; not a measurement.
{"formula": "AlP3O9", "space_group": "Cc", "property": "spin–orbit splittings at the band edges", "method": {"name": "r²SCAN with spin–orbit coupling", "program": "dft", "known_error": "In our tests on 11 semiconductors with no atom heavier than tellurium, r²SCAN's split-off energies were typically 5% under the measured ones (in Carrier and Wei, arXiv:cond-mat/0403409), while its gaps are usually too narrow, and its spin splittings have had only one test against measurement (Sakano et al., arXiv:1205.3005)."}, "notes": ["The bands, and so the gap, were made self-consistent with spin–orbit coupling, with no atom moved.", "Coordinates of k are in the reciprocal axes of the conventional cell.", "The remaining notes are on the crystal's structure and ground state.", "The gap in r²SCAN is typically 20 to 30% too narrow, by our tests."], "values": {"r²SCAN_gap_without_the_coupling_eV": 6.76, "r²SCAN_gap_with_the_coupling_eV": 6.76, "valence_top_at": "near k = (0.17, 0, −0.38)", "conduction_bottom_at": "Γ", "valence_spin_splitting_meV": 2, "conduction_spin_splitting_meV": 0, "conduction_spin_splitting_coefficient_α_eV_Å": "under 0.05"}, "structure": {"cell": {"a": 12.892, "b": 18.735, "c": 9.248, "beta": 126.73}, "sites": [["Al", "4a", 0, 0.0795, 0], ["Al", "4a", 0.0022, 0.4117, 0.004], ["Al", "4a", 0.4812, 0.2552, 0.9687], ["P", "4a", 0.1234, 0.196, 0.3023], ["P", "4a", 0.1254, 0.1359, 0.8094], ["P", "4a", 0.1415, 0.4723, 0.8372], ["P", "4a", 0.2259, 0.3509, 0.7123], ["P", "4a", 0.2511, 0.318, 0.2539], ["P", "4a", 0.2647, 0.0157, 0.7721], ["P", "4a", 0.3521, 0.1371, 0.6578], ["P", "4a", 0.3562, 0.1988, 0.1568], ["P", "4a", 0.3694, 0.4686, 0.6824], ["O", "4a", 0.0119, 0.2121, 0.3057], ["O", "4a", 0.0243, 0.1094, 0.8266], ["O", "4a", 0.045, 0.4638, 0.8745], ["O", "4a", 0.0826, 0.171, 0.6379], ["O", "4a", 0.0917, 0.162, 0.1346], ["O", "4a", 0.1198, 0.4694, 0.2133], ["O", "4a", 0.1276, 0.3034, 0.5641], ["O", "4a", 0.1321, 0.3438, 0.0798], ["O", "4a", 0.1523, 0.0234, 0.1179], ["O", "4a", 0.1517, 0.3984, 0.7646], ["O", "4a", 0.213, 0.264, 0.3488], ["O", "4a", 0.2174, 0.1454, 0.467], ["O", "4a", 0.2179, 0.1889, 0.9703], ["O", "4a", 0.2223, 0.0728, 0.8537], ["O", "4a", 0.2699, 0.4048, 0.6249], ["O", "4a", 0.2819, 0.4764, 0.0237], ["O", "4a", 0.3321, 0.0593, 0.7029], ["O", "4a", 0.3347, 0.2731, 0.2146], ["O", "4a", 0.3406, 0.3182, 0.8782], ["O", "4a", 0.3416, 0.3714, 0.3898], ["O", "4a", 0.3652, 0.1879, 0.7912], ["O", "4a", 0.3684, 0.0256, 0.4318], ["O", "4a", 0.383, 0.1433, 0.2895], ["O", "4a", 0.4063, 0.4992, 0.8558], ["O", "4a", 0.4558, 0.2111, 0.1267], ["O", "4a", 0.4583, 0.1373, 0.6376], ["O", "4a", 0.4784, 0.4473, 0.6771]], "relaxed_in": "r²SCAN", "starting_structure": "a measured one from the Crystallography Open Database"}, "ground_state": {"method": "r²SCAN", "program": "dft", "energy_above_hull_meV_per_atom": 0, "magnetic_order": "none"}, "notes_on_the_results": {"notes": ["Without the coupling, neither edge is a threefold level that lies clear of the other bands, so no split-off energy is given.", "Spins at the valence edge: the band's two branches lie 2.5 meV apart. The edge lies 0.185 Å⁻¹ from the zone-boundary point k = (0, 0, 0.5), where time reversal makes them meet, and 65 meV higher than the band there. That is more than the splitting, so the edge has been moved by something else, and no linear coefficient describes it.", "Spins at the conduction edge: the band's two branches lie within 1 meV of each other. Near Γ they have no splitting that is linear in k, or one with a coefficient under 0.05 eV Å."]}, "run_times": {"this_property": ["r²SCAN+SOC single point with band energies (78 atoms, 12 k-points, with a search for the band edges over many further k-points): 7.4 min on 16 vCPUs (AMD EPYC)."]}}